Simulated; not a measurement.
{"step": "Co(tmeda)* → Co* + tmeda*", "abbreviations": {"tmeda": "tetramethylethylenediamine, C6H16N2"}, "face": "CoAl(110)", "about": "Part of a network of reactions for the thermal atomic layer deposition of CoAl on itself. The slab was cut from the crystal at rev-vdW-DF2's lattice (a = 2.839 Å), and is 6.2 Å thick, with its lowest 50% of atoms held and Al and Co outermost. It's the face that NiAl and RhAl have lowest in rev-vdW-DF2, and its surface energy is 5% above that of CoAl's own lowest, (210), at the middle of the film's range of chemical potentials. In rev-vdW-DF2's tests of this slab with Cl, CO and an adatom, a finer k-mesh than the energies' moved an energy of adsorption by up to 0.02 eV (0.8%), a wider cell (where the site was the same) by 0.006 eV (0.3%), and more held layers by 0.04 eV (1.9%), where the percentages are of those energies' mean size. The clean slab has no moment in rev-vdW-DF2, but r²SCAN+rVV10 has a magnetic state that is 41 meV an atom lower, which isn't used.", "method": "Plane-wave PAW DFT in our DFT code. rev-vdW-DF2 made the structures and vibrations, from starts that learned potentials proposed, and r²SCAN+rVV10, optB88-vdW and RPBE are single points on those structures. optB88-vdW is close kin to rev-vdW-DF2, so their agreement shows little, and RPBE has no dispersion, so it binds large fragments too weakly. A star marks what is adsorbed. Each fragment is alone in its cell on a clean face, where a film that grows is crowded and rough. Energies are electronic, with no zero-point energy unless they say so. The slab is Al32Co32, with its lowest 32 atoms held, in a cell of 0.91 nm² by 25 Å, with a dipole correction. Its k-mesh is 2×2 shifted for structures and 3×3 shifted for energies, which are extrapolated from a Gaussian smearing of 0.2 eV. Each energy had a search for lower electronic states. rev-vdW-DF2's also tested for a magnet, and the other methods have spin only where it found one. Wavenumbers are with the slab held still, so by the reduced mass the stretch of a bond to one of its atoms is too low, by up to about half where that atom is much the lighter. Reactants and products are each at their lowest found, and apart, from runs that aren't among those timed here. Atoms count as bonded within 1.22 times the sum of their covalent radii plus 0.1 Å, and hollows of different stacking aren't told apart.", "search": "The learned potential PET-MAD began 32 scans, and refined the lowest, which it also tried at 24 other places. Another learned potential climbed from 32 copies of the lowest tops. DFT tried 2 of the lowest paths, and a lower one may exist. Moves between sites and conformers are taken to be faster than the step. One calculator jumped between all these structures, which is the likely cause of any warning on its trajectory's energy.", "known_errors": ["Against 15 barriers of small molecules on Ru, Rh, Ir and NiAl, derived from measurements (three are those of functionals that match molecular beams, one of them RPBE), the mean absolute error was 0.41 eV (46% of the mean size) in rev-vdW-DF2, 0.50 (55%) in r²SCAN+rVV10, 0.35 (39%) in optB88-vdW and 0.16 (18%) in RPBE. On average rev-vdW-DF2 put the 7 from the gas 0.56 eV (77%) too low, the 5 splittings on the surface 0.29 eV (31%) too low and the 3 recombinations 0.28 eV (22%) too high. In rev-vdW-DF2, 29 differences between them of over 0.2 eV (0.87 on average) were 58% off, and 86% had the right sign. So rev-vdW-DF2 missed our pass mark (0.2 eV and 25%, with differences under 50% off and 85% right in sign). RPBE met it. Trends between faces are barely tested. No measured case had a halogen, a precursor or a large ligand, or was on Mo or a silicide.", "In all 26 whole reactions that were checked against tabulated enthalpies (of metal halides, carbonyls and RuO₄), all four methods put the way from the gaseous precursor to the film too far uphill, by a mean 1.6 to 1.9 eV a molecule (47% to 57% of the mean size). Their spread doesn't show this error, and how it's shared among the steps is unknown.", "A random 162 steps were searched again on PET-MAD alone, about three times as hard and from another seed. In rev-vdW-DF2 its top was over 0.1 eV lower (about 14% of a typical barrier) in 24, and that much higher in 11. Only 10 of the lower ones were converged saddles that lead to the products, and those were at most 0.5 eV lower.", "As a test of the program alone, VASP made r²SCAN+rVV10 single points on the same structures for 1099 steps of smaller fragments without spin. Its barriers differed from our DFT code's by a mean 0.004 eV (0.6% of their mean size), and by at most 0.03."], "outcome": "In DFT a rough band between a minimum of the reactants and one of the products showed no saddle above both, so the top is the highest minimum on it.", "top_above_the_reactants_eV": {"rev-vdW-DF2": 1.46, "r²SCAN+rVV10": 1.72, "optB88-vdW": 1.45, "RPBE": 1.54, "range": "0.27 eV, 18% of their mean size (0.27 eV without RPBE)"}, "reaction_energy_eV": {"rev-vdW-DF2": 0.85, "r²SCAN+rVV10": 1.23, "optB88-vdW": 0.84, "RPBE": 1.17, "range": "0.39 eV, 38% of their mean size (0.39 eV without RPBE)", "signs": "agree"}, "rates": {"about": "By transition-state theory, at kT/h over the highest in free energy of the top and the two sides, with no tunnelling, diffusion or count of equivalent paths. Where two fragments meet, a constant is per site, and is to be multiplied by both coverages. The adsorbate's atoms vibrate harmonically on a rigid slab, with imaginary modes and those under 50 cm⁻¹ raised to that, which understates the entropy of what is loosely bound.", "°C": [200, 300, 400], "forward": {"rev-vdW-DF2_zero_point_change_to_the_top_eV": -0.05, "rev-vdW-DF2_prefactor_over_the_top_at_300_°C_per_s": "2.7e+13", "log10_rate_constant_per_s": {"rev-vdW-DF2": [-1.7, 1.0, 2.9], "r²SCAN+rVV10": [-4.5, -1.3, 1.0], "optB88-vdW": [-1.7, 1.1, 3.0], "RPBE": [-2.6, 0.3, 2.3], "range": [2.8, 2.4, 2.0], "range_without_RPBE": [2.8, 2.4, 2.0]}}, "backward": {"rev-vdW-DF2_zero_point_change_to_the_top_eV": -0.02, "rev-vdW-DF2_prefactor_over_the_top_at_300_°C_per_s": "5.3e+13", "log10_rate_constant_per_s": {"rev-vdW-DF2": [7.4, 8.6, 9.4], "r²SCAN+rVV10": [8.6, 9.6, 10.3], "optB88-vdW": [7.3, 8.5, 9.4], "RPBE": [9.9, 10.7, 11.2], "range": [2.6, 2.2, 1.8], "range_without_RPBE": [1.3, 1.1, 0.9]}}}, "in_rev-vdW-DF2": {"apart": {"Co(tmeda)*": "Co to 2 Al and 2 Co", "Co*": "Co to 2 Al and 2 Co", "tmeda*": "N to 1 Al (×2)"}, "along_the_path": {"before": {"eV_against_the_top_on_the_structures_mesh": -1.41, "parting_Co1–N6_Å": 2.24, "bonded": "Co to 2 Al and 2 Co"}, "top": {"eV_against_the_top_on_the_structures_mesh": 0.0, "parting_Co1–N6_Å": 3.97, "bonded": "Co to 2 Al and 2 Co"}, "after": {"eV_against_the_top_on_the_structures_mesh": 0.0, "parting_Co1–N6_Å": 3.97, "bonded": "Co to 2 Al and 2 Co"}}, "at_the_top": {"bonds_to_the_slab_Å": {"Co1–Co(s)": [2.2, 2.22], "Co1–Al(s)": [2.55, 2.6]}, "own_bonds_Å": {"C2–N6": 1.46, "N6–C7": 1.46, "N6–C11": 1.46, "C11–C14": 1.52, "C14–N17": 1.5, "N17–C18": 1.48, "N17–C22": 1.48}, "bader_charge_e": -0.43, "bader_charges_e": {"Co1": -0.37, "C2": 0.34, "N6": -0.95, "C7": 0.32, "C11": 0.32, "C14": 0.28, "N17": -0.91, "C18": 0.29, "C22": 0.28}, "work_function_eV": {"clean": 5.0, "with_it": 3.53}, "d_band_centre_of_the_bonded_atoms_when_clean_eV": -0.72, "moment_of_the_cell_μB": 3.6, "largest_move_of_a_slab_atom_Å": 0.26, "wavenumbers_cm-1": "41 59 64 71 90 94 114 142 151 178 205 229 244 262 284 310 326 357 377 389 436 443 460 591 746 779 895 927 968 1000 1016 1032 1073 1078 1095 1123 1129 1152 1181 1208 1245 1270 1302 1350 1365 1378 1389 1399 1403 1409 1413 1419 1424 1432 1436 1437 1446 1450 1456 2753 2796 2811 2855 2860 2872 2883 2919 2942 2947 2965 2976 2988 2991 3017 3022", "structure_Å": "Co1 0.00 0.00 1.54; C2 -0.11 3.13 5.22; H3 -0.49 4.01 5.79; H4 -0.61 2.23 5.60; H5 0.97 3.03 5.42; N6 -0.37 3.25 3.79; C7 -1.81 3.29 3.55; H8 -2.01 3.36 2.46; H9 -2.28 2.38 3.93; H10 -2.29 4.17 4.04; C11 0.25 4.43 3.20; H12 -0.11 5.36 3.71; H13 -0.12 4.53 2.16; C14 1.77 4.55 3.22; H15 2.12 4.55 4.27; H16 2.02 5.54 2.81; N17 2.64 3.56 2.48; C18 2.44 2.21 3.04; H19 1.43 1.86 2.82; H20 3.18 1.52 2.60; H21 2.60 2.22 4.14; C22 4.02 3.96 2.83; H23 4.15 3.98 3.94; H24 4.25 4.96 2.42; H25 4.74 3.23 2.43; Al(s) 1.75 -1.19 0.03; Al(s) -1.65 1.21 0.00; Co(s) -0.78 -1.17 -0.16; Co(s) 0.86 1.14 -0.16"}}, "notes": ["Another path has a saddle in rev-vdW-DF2, at +0.55 eV from this top."], "doubts": ["Some of these results are doubtful; see the notes after them."], "notes_on_the_results": {"doubts": ["Co(tmeda)* has a moment, but r²SCAN+rVV10 would make the whole slab a magnet. So that method ran without spin, and its energy includes rev-vdW-DF2's change with spin, of -0.63 eV.", "Co(tmeda)* has a moment in RPBE that differs from rev-vdW-DF2's by over 2 μB, so that energy may include the slab's own magnetism.", "Co* has a moment, but r²SCAN+rVV10 would make the whole slab a magnet. So that method ran without spin, and its energy includes rev-vdW-DF2's change with spin, of -0.68 eV.", "Co* has a moment in RPBE that differs from rev-vdW-DF2's by over 2 μB, so that energy may include the slab's own magnetism.", "Co* had the program's warning on its electronic state: unconfirmed state.", "The top has a moment, but r²SCAN+rVV10 would make the whole slab a magnet. So that method ran without spin, and its energy includes rev-vdW-DF2's change with spin, of -0.66 eV.", "The top had the program's warning on its electronic state: unconfirmed state."]}, "run_times": ["a search for a fragment's poses with the learned potential PET-MAD (89 atoms): 579 s on 16 vCPUs (Intel Xeon).", "a search for a step's saddles with the learned potential PET-MAD (89 atoms): 2,178 s on 16 vCPUs (AMD EPYC).", "rev-vdW-DF2 search for a saddle and its ends in our DFT code, with the learned potential PET-MAD choosing the steps (89 atoms): 3,172 s on 16 vCPUs (AMD EPYC).", "rev-vdW-DF2 relaxation of a slab in our DFT code (64 atoms): 17 s on 16 vCPUs (AMD EPYC).", "rev-vdW-DF2 single point on a slab in our DFT code, with a search for lower electronic states, 4 runs (64 to 89 atoms): 11 to 517 s each on 16 vCPUs (AMD EPYC).", "r²SCAN+rVV10 single point on a slab in our DFT code, with a search for lower electronic states, 2 runs (64 to 89 atoms): 66 to 114 s each on 16 vCPUs (AMD EPYC).", "optB88-vdW single point on a slab in our DFT code, with a search for lower electronic states, 2 runs (64 to 89 atoms): 23 to 3,464 s each on 16 vCPUs (AMD EPYC, Intel Xeon).", "RPBE single point on a slab in our DFT code, with a search for lower electronic states, 2 runs (64 to 89 atoms): 18 to 729 s each on 16 vCPUs (AMD EPYC).", "searches for saddles and their ends with a learned potential, and not DFT (89 atoms): 21 s on one shared H100.", "rev-vdW-DF2 force constants of an adsorbate by finite differences in our DFT code, 5 runs (89 atoms): 511 to 1,711 s each on 16 vCPUs (AMD EPYC, Intel Xeon)."]}